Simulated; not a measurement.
{"formula": "MoFeSi", "space_group": "Pnma", "property": "relaxed structure and formation energy", "method": {"name": "r²SCAN", "program": "dft", "known_error": "On magnetic metals in our tests, it missed measured formation enthalpies by 0.08 eV per atom and volumes by 2% on average. Its competing phases and elements may have used any of our builds. Put on one zero, their energies agreed within 0.13 meV per atom in nine of ten, but about one magnetic run in fifty ended in another state."}, "notes": ["A learned potential took the relaxation's first steps, and DFT finished it. No distortion of lower symmetry was looked for, except any that an order of spins or orbitals brings, so the crystal may be unstable against one.", "The hull is built from a list of measured and predicted phases of these elements, in the same method. Most of those were relaxed by a learned potential and then loosely by DFT, which in a few left the potential's cell as it was.", "In our tests the cohesive energies of 22 transition metals missed by 0.4 eV per atom on average, and a compound carries its elements' errors in proportion.", "The states at the Fermi level are averaged over about 0.1 eV.", "The formation energy is relative to bcc Mo, ferromagnetic bcc Fe and diamond Si.", "r²SCAN puts the magnetic metals Cr, Fe and Co too low in energy beside many of their compounds, so one that has been made can seem unstable, most of all where that element is among its competing phases. In our tests, the formation energies of CoSb, Co₂P, Zr₂Co, HfCo₂, FeGe, FeSi and Cr₃Si lay about 0.1 to 0.2 eV per atom above measured ones, but those of Pt's alloys with Cr or Fe (CrPt₃, FePt, FePt₃ and Fe₃Pt) lay about as far below.", "r²SCAN can give a metal moments that are too large, or that the real one lacks, and can choose the wrong order."], "caution": "Some of these results are doubtful; see the notes after them.", "values": {"formation_energy_eV_per_atom": -0.301, "energy_above_hull_meV_per_atom": 31, "cohesive_energy_eV_per_atom": 5.29, "band_gap_eV": 0.0, "states_at_fermi_level_per_eV_per_atom": 0.52, "unenhanced_sommerfeld_coefficient_mJ_per_K2_per_mol_of_atoms": 1.22, "density_g_per_cm3": 7.63, "volume_Å3_per_atom": 13.05, "magnetic_order": "antiferromagnetic", "kind_of_order_is_decided_in_this_method": true, "net_moment_μB_per_formula_unit": 0.0, "dimensions_of_bonding": 3, "is_polar": false, "nearest_neighbours_Å": {"Fe–Si": 2.32, "Mo–Si": 2.51}, "neighbours": {"Mo": "5 Si (2 at 2.51, 2 at 2.57 and 1 at 2.65 Å), 6 Fe at 2.76 to 3.03 Å and 6 Mo (2 at 3.05, 2 at 3.35 and 2 at 3.37 Å)", "Fe": "4 Si (2 at 2.32 and 2 at 2.41 Å), 2 Fe at 2.54 Å and 6 Mo at 2.76 to 3.03 Å", "Si": "4 Fe (2 at 2.32 and 2 at 2.41 Å) and 5 Mo (2 at 2.51, 2 at 2.57 and 1 at 2.65 Å)"}, "shortest_distances_of_other_pairs_Å": {"Si–Si": 3.37}, "lowest_mixture_of_other_formulas": [{"formula": "Mo5Si3", "space_group": "I4/mcm", "share_of_atoms": 0.508, "formation_energy_eV_per_atom": -0.399, "structure_is_from": "the Materials Project"}, {"formula": "Fe3Si", "space_group": "Pm-3n", "share_of_atoms": 0.444, "formation_energy_eV_per_atom": -0.217, "structure_is_from": "our own calculations"}, {"formula": "MoSi2", "space_group": "I4/mmm", "share_of_atoms": 0.048, "formation_energy_eV_per_atom": -0.471, "structure_is_from": "the Materials Project"}], "energy_above_that_mixture_meV_per_atom": 21}, "structure": {"cell": {"a": 6.227, "b": 3.366, "c": 7.47}, "sites": [["Mo", "4c", 0.0377, 0.25, 0.1671], ["Fe", "4c", 0.1352, 0.25, 0.5597], ["Si", "4c", 0.2593, 0.25, 0.8646]], "relaxed_in": "r²SCAN", "before_relaxation": {"source": "a calculated one from the Open Quantum Materials Database", "space_group": "Pnma", "cell": {"a": 6.067, "b": 3.608, "c": 6.925}, "sites": [["Mo", "4c", 0.0226, 0.25, 0.1785], ["Fe", "4c", 0.1454, 0.25, 0.5615], ["Si", "4c", 0.2742, 0.25, 0.8791]]}}, "notes_on_the_results": {"notes": ["The crystal lies 31 meV per atom above another structure of this formula, one from our own calculations in space group Cmcm. That structure has a formation energy of −0.332 eV per atom and 12.4 Å³ per atom, and is listed with 12 atoms in its primitive cell. On its own mesh of k-points, that structure's gap is zero in r²SCAN.", "The Fe₃Si in the mixture lies 15 meV per atom below a measured form, which is in space group Fm-3m (COD 9015475).", "In its magnetic order, a distortion shifts atoms by up to 0.02 Å, which is averaged out in the structure that is given."]}, "run_times": {"relaxation_and_ground_state": ["The learned potential PET-OMat, first guess at the structure, which DFT may not use (12 atoms): 11 s on 4 vCPUs (AMD EPYC).", "r²SCAN single point, 6 runs (12 atoms): from 13 s (320 k-points, light settings) to 19 s (588 k-points) on 4 vCPUs, summing to 94 s.", "r²SCAN single point, 35 runs (spin-polarised): from 8 s (12 atoms, 270 k-points, light settings) to 94 s (24 atoms, 180 k-points, light settings) on 16 vCPUs (AMD EPYC), summing to 13 min.", "r²SCAN relaxation, 18 runs (spin-polarised): from 13 s (12 atoms, 240 k-points, 4 steps) to 95 s (24 atoms, 120 k-points, 13 steps) on 16 vCPUs (AMD EPYC), summing to 9.9 min.", "r²SCAN single point with band energies (24 atoms, 270 k-points, bands at 150 k-points, spin-polarised): 88 s on 16 vCPUs (AMD EPYC).", "Together these used 6.5 vCPU-hours."]}}